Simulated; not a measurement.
{"formula": "PbMgF6", "space_group": "R-3", "property": "effective masses", "method": {"name": "r²SCAN without spin–orbit coupling or phonons, as the bare bands' conductivity masses, averaged over each edge's carriers at 300 K", "program": "The DFT code and BoltzTraP2 26.3.1", "known_error": "We have no test on bands as narrow as its holes', whose masses depend strongly on the functional, and whose real carriers often hop as small polarons, while in our tests the electrons' masses of 12 semiconductors were 8% off HSE06's."}, "notes": ["A carrier's mass is the harmonic mean over directions.", "The distance to the next band is the least at one k-point, among the states within 0.1 eV of the edge.", "Coordinates of k are in the reciprocal axes of the conventional cell.", "The remaining notes are on the crystal's structure and ground state.", "The gap of a halide in r²SCAN is typically 25 to 35% too narrow, by our tests."], "caution": "Some of these results are doubtful; see the notes after them.", "structure": {"cell": {"a": 5.185, "c": 14.162}, "sites": [["Pb", "3a", 0, 0, 0], ["Mg", "3b", 0, 0, 0.5], ["F", "18f", 0.0093, 0.3714, 0.2482]], "relaxed_in": "r²SCAN", "starting_structure": "a measured one from the Crystallography Open Database"}, "values": {"electron_mass_mₑ": 0.88, "electron_masses_by_direction_mₑ": {"in the ab plane": 0.92, "along c": 0.8}, "electron_density_of_states_mass_mₑ": 0.85, "effective_density_of_conduction_states_at_300_K_per_cm3": 2e+19, "conduction_bottom_at": "Γ", "distance_to_the_next_conduction_band_eV": "over 5", "hole_mass_mₑ": 9.2, "hole_masses_by_direction_mₑ": {"in the ab plane": 8.8, "along c": 10}, "hole_density_of_states_mass_mₑ": 25, "effective_density_of_valence_states_at_300_K_per_cm3": 3.1e+21, "valence_top_at": "near k = (0.29, −0.12, 0.1)", "distance_to_the_next_valence_band_eV": 0.0}, "ground_state": {"method": "r²SCAN", "program": "dft", "energy_above_hull_meV_per_atom": 0, "magnetic_order": "none"}, "notes_on_the_results": {"notes": ["Electrons, whose edge lies at Γ: 0.92 mₑ in the ab plane and 0.80 along c, with a harmonic mean of 0.88. Their density-of-states mass, with all bands and valleys, is 0.85 mₑ. At the edge's own wavevector, the next band lies 7.50 eV higher. Among the states within 0.1 eV of the edge, that vertical distance falls to about 7.01 eV.", "HSE06 puts the valence top at zone-boundary point k = (0, 0.5, 1), so the holes' masses may differ from these.", "The remaining notes are on the crystal's structure and ground state.", "Learned potentials relaxed some other structures of this formula and put them higher, and DFT didn't calculate them, so one may still be lower."]}, "run_times": {"this_property": ["r²SCAN single point with band energies, 3 runs (8 atoms, 98 k-points): from 3 s (bands at 1 k-point) to 14 s (bands at 136 k-points) on 4 vCPUs (AMD EPYC), summing to 26 s.", "r²SCAN single point with band energies, 3 runs (8 atoms, 98 k-points): from 7 s to 9 s (both of those: bands at 320 k-points) on 16 vCPUs, summing to 24 s.", "BoltzTraP2, band interpolation and Boltzmann transport (8 atoms, 8 bands, 480 irreducible k-points): 11 s on 4 vCPUs (Intel Xeon).", "Together these used 8.9 vCPU-minutes."]}}